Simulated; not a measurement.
{"formula": "TlInBr4", "space_group": "P2/c", "property": "relaxed structure and formation energy", "method": {"name": "r²SCAN+rVV10", "program": "our DFT code"}, "notes": ["The values with spin–orbit coupling rest on a further run, with no atom moved. All the others leave it out. In our tests on six compounds, our DFT code and VASP differed by 0.01 eV per atom on average in the coupling's effect on the formation energy.", "The hull is built from a list of measured and predicted phases of these elements, in the same method. Most of those were relaxed by a learned potential and then loosely by DFT, which in a few left the potential's cell as it was.", "Without spin–orbit coupling, which lowers free atoms of Tl, Pb, Bi and Po, the cohesive energy is too high.", "A label such as Tl1 counts that element's sites, in the structure's order.", "The formation energy is relative to hcp Tl, fcc In and solid Br₂.", "Our list of phases has no other structure of this formula, so none was compared.", "Without spin–orbit coupling, the gap in r²SCAN+rVV10 of a halide of Tl or Pb is typically about 10% too narrow."], "structure": {"cell": {"a": 8.093, "b": 7.734, "c": 13.974, "beta": 105.86}, "sites": [["Tl", "2e", 0, 0.1071, 0.25], ["Tl", "2f", 0.5, 0.6198, 0.25], ["In", "4g", 0.2913, 0.215, 0.0475], ["Br", "4g", 0.1279, 0.4287, 0.1242], ["Br", "4g", 0.2095, 0.2369, 0.8602], ["Br", "4g", 0.2232, 0.0836, 0.5986], ["Br", "4g", 0.3948, 0.2898, 0.3869]], "relaxed_in": "r²SCAN+rVV10", "before_relaxation": {"source": "a guess, made by putting other elements into another crystal's structure, and relaxing or resizing it with learned potentials", "space_group": "P2/c", "cell": {"a": 9.099, "b": 7.74, "c": 13.537, "beta": 104.91}, "sites": [["Tl", "2e", 0, 0.0892, 0.25], ["Tl", "2f", 0.5, 0.6016, 0.25], ["In", "4g", 0.2781, 0.2127, 0.0436], ["Br", "4g", 0.151, 0.4297, 0.1335], ["Br", "4g", 0.196, 0.2554, 0.8521], ["Br", "4g", 0.2024, 0.084, 0.5905], ["Br", "4g", 0.4377, 0.2649, 0.3918]]}}, "values": {"formation_energy_eV_per_atom": -0.976, "energy_above_hull_meV_per_atom": 25, "cohesive_energy_eV_per_atom": 2.8, "band_gap_eV": 3.2, "gap_is_direct": false, "least_direct_gap_eV": 3.26, "density_g_per_cm3": 5.04, "volume_Å3_per_atom": 35.06, "magnetic_order": "none", "formation_energy_with_spin_orbit_eV_per_atom": -0.944, "band_gap_with_spin_orbit_eV": 3.14, "least_direct_gap_with_spin_orbit_eV": 3.19, "dimensions_of_bonding": 3, "is_polar": false, "nearest_neighbours_Å": {"In–Br": 2.52, "Tl–Br": 3.3}, "neighbours": {"Tl1 and Tl2": "8 Br at 3.30 to 3.54 Å", "In": "4 Br (3 at 2.52 and 1 at 2.53 Å) [InBr₄ tetrahedron]", "Br1, Br2, Br3 and Br4": "1 In at 2.52 to 2.53 Å and 2 Tl at 3.30 to 3.54 Å"}, "lowest_mixture_of_other_formulas": [{"formula": "Tl3InBr6", "space_group": "P4_2/m", "share_of_atoms": 0.556, "formation_energy_eV_per_atom": -0.996, "structure_is_by_analogy": true}, {"formula": "InBr3", "space_group": "C2/m", "share_of_atoms": 0.444, "formation_energy_eV_per_atom": -1.007, "structure_is_from": "the Materials Project"}], "energy_above_that_mixture_meV_per_atom": 25}, "notes_on_the_results": {"notes": ["DFT reaches this structure both by itself and after a learned potential has taken the relaxation's first steps. No distortion of lower symmetry was looked for, except any that an order of spins or orbitals brings, so the crystal may be unstable against one.", "Through its 8 Br, each Tl shares edges with 4 Tl and 2 In, and corners with 4 In. Through its 4 Br, In shares edges with 2 Tl, and corners with 4 Tl.", "No moments survive from a start with parallel spins.", "The band gap is indirect, from a point near k = (0.17, 0, −0.5) to a point near k = (0.25, 0, 0). At their nearest, the two edges' k-points lie 0.22 Å⁻¹ apart. The least direct gap lies at a point near k = (0.25, 0, 0.08). Here k is in the reciprocal axes of the conventional cell."], "on_the_method": {"known_error": "On compounds with a large volume per atom in our tests, it missed measured formation enthalpies by 0.06 eV per atom and volumes by 1.7% on average. Its competing phases and elements may have used any of our builds. Put on one zero, their energies agreed within 0.13 meV per atom in nine of ten, but about one magnetic run in fifty ended in another state."}}, "run_times": {"relaxation_and_ground_state": ["The learned potential PET-MAD, first guess at the structure, which DFT may not use (24 atoms): 9 s on 4 vCPUs (AMD EPYC).", "Our DFT code, r²SCAN+rVV10 single point, 2 runs (24 atoms, 12 k-points, spin-polarised): 12 to 13 s each on 16 vCPUs (Intel Xeon).", "Our DFT code, r²SCAN+rVV10 single point (24 atoms, 12 k-points): 30 s on 4 vCPUs (Intel Xeon).", "Our DFT code, r²SCAN+rVV10 relaxation, 4 runs (24 atoms): from 14 s (12 k-points, 2 steps) to 20 s (12 k-points, 8 steps) on 16 vCPUs (Intel Xeon), summing to 68 s.", "Our DFT code, r²SCAN+rVV10 single point with band energies, 2 runs (24 atoms, 12 k-points): 32 s (bands at 61 k-points) and 32 s (bands at 33 k-points) on 16 vCPUs (Intel Xeon).", "Our DFT code, r²SCAN+rVV10+SOC single point with band energies (24 atoms, 12 k-points, bands at 14 k-points): 35 s on 16 vCPUs (Intel Xeon).", "Together these used 54 vCPU-minutes."]}}